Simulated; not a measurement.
{"formula": "C6H13Cl2CoN5O4", "space_group": "P-1", "property": "band gap", "method": {"name": "HSE06, without phonons or spin–orbit coupling", "program": "dft", "known_error": "In our tests on 44 magnetic insulators of 3d metals, HSE06 missed the measured gap, mostly an edge of absorption, by 0.7 eV on average, and was usually too wide."}, "notes": ["Whether the gap is direct is judged in the zone of the magnetic cell, which is twice as large as the crystal's primitive cell and folds its bands.", "Excitations within a partly filled d shell can absorb light far below this gap.", "The remaining notes are on the crystal's structure and ground state.", "r²SCAN+rVV10 can choose the wrong magnetic order, or give one to a crystal that really has none."], "structure": {"cell": {"a": 6.348, "b": 9.65, "c": 10.966, "alpha": 110.58, "beta": 96.63, "gamma": 105.78}, "sites": [["Co", "2i", 0.0816, 0.1386, 0.2967], ["C", "2i", 0.1843, 0.3444, 0.9106], ["C", "2i", 0.2267, 0.4891, 0.1533], ["C", "2i", 0.2467, 0.4903, 0.028], ["C", "2i", 0.2843, 0.6295, 0.2623], ["C", "2i", 0.3222, 0.6346, 0.0169], ["C", "2i", 0.3741, 0.7718, 0.1286], ["O", "2i", 0.0669, 0.8265, 0.5425], ["O", "2i", 0.2369, 0.1293, 0.1397], ["O", "2i", 0.2426, 0.3809, 0.3805], ["O", "2i", 0.3175, 0.5349, 0.6481], ["N", "2i", 0.0703, 0.1039, 0.7839], ["N", "2i", 0.1077, 0.1842, 0.708], ["N", "2i", 0.1172, 0.2004, 0.9114], ["N", "2i", 0.1808, 0.3359, 0.7855], ["N", "2i", 0.3563, 0.7657, 0.2476], ["H", "2i", 0.0107, 0.8485, 0.4664], ["H", "2i", 0.1632, 0.3806, 0.1662], ["H", "2i", 0.1764, 0.1306, 0.0539], ["H", "2i", 0.231, 0.862, 0.5617], ["H", "2i", 0.2488, 0.4306, 0.4768], ["H", "2i", 0.2659, 0.4673, 0.6957], ["H", "2i", 0.274, 0.6278, 0.6881], ["H", "2i", 0.2741, 0.6375, 0.3621], ["H", "2i", 0.337, 0.6417, 0.9219], ["H", "2i", 0.3932, 0.1336, 0.1449], ["H", "2i", 0.3987, 0.4071, 0.3711], ["H", "2i", 0.3938, 0.8716, 0.3288], ["H", "2i", 0.4322, 0.8876, 0.1274], ["Cl", "2i", 0.2452, 0.8436, 0.8326], ["Cl", "2i", 0.407, 0.1145, 0.4231]], "relaxed_in": "r²SCAN+rVV10", "starting_structure": "a measured one from the Crystallography Open Database"}, "values": {"band_gap_eV": 3.04, "gap_type": "direct", "least_direct_gap_eV": 3.04}, "ground_state": {"method": "r²SCAN+rVV10", "program": "dft", "energy_above_hull_meV_per_atom": 184, "band_gap_eV": 1.23, "magnetic_order": "antiferromagnetic"}, "notes_on_the_results": {"notes": ["The remaining notes are on the crystal's structure and ground state.", "Its volume ends 5% smaller than in the measured structure from which it began. The calculation leaves out thermal and zero-point expansion."]}, "run_times": {"this_property": ["HSE06 single point with band energies (124 atoms, 6 k-points, bands at 1 k-point, spin-polarised): 2.6 min on 32 vCPUs (Intel Xeon)."]}}